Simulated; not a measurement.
{"formula": "Ta4CoP", "space_group": "P4/mcc", "property": "Bader charges", "method": {"name": "r²SCAN, with Bader's analysis of the density", "program": "our DFT code", "known_error": "In our tests on over 100 crystals, our DFT code's and VASP's mean charges of an element differed by 0.01 e in the median, and by about 0.3 e at most, in perchlorates, where our DFT code's match a calculation with all the electrons."}, "notes": ["A Bader charge is not an oxidation state: in a salt it's usually smaller, and in an alloy it also counts how the atoms share the space.", "Our own script averages the atoms' charges, and gives any maximum of the density on a bond between two like atoms of a non-metal or metalloid to those atoms.", "Electrons between the atoms, as in an electride, count as an atom's unless the density has a maximum there.", "The values leave out spin–orbit coupling.", "The remaining notes are on the crystal's structure and ground state.", "A real form can lie above another if it is made at high pressure or temperature. DFT can also misrank two forms, as r²SCAN puts rutile above anatase, and hcp Co above bcc.", "r²SCAN puts the magnetic metals Cr, Fe and Co too low in energy beside many of their compounds, so one that has been made can seem unstable, most of all where that element is among its competing phases."], "structure": {"cell": {"a": 6.109, "c": 4.967}, "sites": [["Ta", "8m", 0.1566, 0.3319, 0], ["Co", "2a", 0, 0, 0.25], ["P", "2c", 0.5, 0.5, 0.25]], "relaxed_in": "r²SCAN", "starting_structure": "a calculated one from the Materials Project"}, "values": {"mean_charges_e": {"Ta": 0.71, "Co": -1.38, "P": -1.46}, "mean_basin_volumes_Å3": {"Ta": 15.7, "Co": 13.8, "P": 16.2}}, "ground_state": {"method": "r²SCAN", "program": "our DFT code", "energy_above_hull_meV_per_atom": 109, "magnetic_order": "none"}, "notes_on_the_results": {"notes": ["The remaining notes are on the crystal's structure and ground state.", "The crystal lies 109 meV per atom above another structure of this formula, one built by analogy with a form of Ta₄CoNi, in space group I422."]}, "run_times": {"this_property": ["Our DFT code, r²SCAN single point with Bader charges (12 atoms, 448 k-points): 79 s on 4 vCPUs (AMD EPYC)."]}}